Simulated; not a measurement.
{"formula": "BeP2", "space_group": "C2/c", "property": "lattice thermal conductivity", "of": {"temperature_K": 600}, "method": {"name": "the phonons' Boltzmann equation with three-phonon, four-phonon and isotope scattering, and wave-like tunnelling between branches, on forces from r²SCAN", "program": "The DFT code, phono3py 4.13 and FourPhonon 1.3, with our own scripts for the force constants", "known_error": "In our test of r²SCAN near 300 K on 44 crystals that are bonded in three dimensions, it lay typically 13% above single crystals' measured values and 50% above polycrystals', and one in ten was off by a factor of 2."}, "notes": ["The conductivity is a mean over directions, for the perfect lattice as it is at 0 K, whether or not that survives to this temperature.", "The force constants were fitted to the forces in 70 randomly displaced supercells, with Born charges found by perturbation theory with r²SCAN.", "The strongest bonds set the cubic forces' share, which says little of a loosely held atom.", "The carriers' medians are weighted by the heat that each mode carries, and that of the free path needn't be the product of the other two. These medians follow whichever modes still carry the heat, so more scattering can raise them.", "Branches are counted from the lowest at each wavevector.", "The phonons' mesh has 250 wavevectors, and a listed mode's share of the heat is that of all its equivalent wavevectors together. The modes nearest Γ also stand for the longer waves that the mesh misses, so their shares, and those of the lowest frequencies, depend on the mesh.", "Tunnelling between branches is in the conductivity, and is left out of the shares of the heat and of the medians. Tunnelling isn't calculated again for any figure in grains, with one isotope or without four-phonon scattering.", "The grains' walls are taken to scatter every phonon.", "Wavevectors q are in the reciprocal axes of the conventional cell."], "structure": {"cell": {"a": 10.04, "b": 10.04, "c": 7.923, "beta": 108.42}, "sites": [["Be", "8f", 0.0835, 0.1865, 0.0766], ["Be", "8f", 0.1703, 0.4394, 0.4268], ["P", "4e", 0, 0.0669, 0.25], ["P", "4e", 0, 0.5578, 0.25], ["P", "8f", 0.0807, 0.312, 0.5796], ["P", "8f", 0.166, 0.064, 0.9159], ["P", "8f", 0.2463, 0.3122, 0.2531]], "relaxed_in": "r²SCAN", "starting_structure": "a calculated one from the Materials Project"}, "values": {"conductivity_W_per_m_K": 34, "conductivity_by_axis_W_per_m_K": {"a": 36, "b": 36, "c": 31}, "principal_conductivities_W_per_m_K": [30, 36, 36], "isotopically_pure_conductivity_W_per_m_K": 34, "conductivity_in_100_nm_grains_W_per_m_K": 15, "lattice_thermal_diffusivity_mm2_per_s": 14, "isochoric_heat_capacity_MJ_per_m3_K": 2.4, "heat_carriers": {"median_free_path_nm": 150, "median_speed_km_per_s": 4.7, "median_lifetime_ps": 28, "percent_of_heat_capacity_that_carries_half_the_heat": 1.2}, "frequency_below_which_heat_is_carried_cm-1": {"50%": 106, "90%": 215}, "percent_of_heat_by_frequency_cm-1": {"0 to 50": 9, "50 to 100": 37, "100 to 150": 31, "150 to 200": 12, "200 to 250": 5, "250 to 300": 4, "over 300": 3}, "percent_of_heat_by_branch": {"1": 30, "2": 19, "3": 22, "4": 4, "5": 3, "6": 2, "7 to 72": 21}, "modes_that_carry_the_most_heat": [{"branch": 3, "at": "q = (0, 1/5, 0)", "equivalent_wavevectors": 2, "frequency_cm-1": 56, "speed_km_per_s": 8.3, "lifetime_ps": 130, "percent_of_heat": 3.7}, {"branch": 1, "at": "q = (1/5, 0, −1/5)", "equivalent_wavevectors": 2, "frequency_cm-1": 45, "speed_km_per_s": 4.7, "lifetime_ps": 270, "percent_of_heat": 3.1}, {"branch": 3, "at": "q = (0, 0, 1/5)", "equivalent_wavevectors": 2, "frequency_cm-1": 73, "speed_km_per_s": 8.1, "lifetime_ps": 79, "percent_of_heat": 2.8}, {"branch": 1, "at": "q = (1/5, 1/5, 0)", "equivalent_wavevectors": 4, "frequency_cm-1": 47, "speed_km_per_s": 4.7, "lifetime_ps": 130, "percent_of_heat": 2.2}, {"branch": 3, "at": "q = (1/5, 1/5, 0)", "equivalent_wavevectors": 4, "frequency_cm-1": 87, "speed_km_per_s": 8.6, "lifetime_ps": 36, "percent_of_heat": 2.0}, {"branch": 1, "at": "q = (0, 1/5, 1/5)", "equivalent_wavevectors": 4, "frequency_cm-1": 53, "speed_km_per_s": 4.8, "lifetime_ps": 100, "percent_of_heat": 2.0}, {"branch": 3, "at": "q = (1/5, 0, 0)", "equivalent_wavevectors": 2, "frequency_cm-1": 60, "speed_km_per_s": 8.5, "lifetime_ps": 54, "percent_of_heat": 1.7}, {"branch": 3, "at": "q = (1/5, 1/5, −1/5)", "equivalent_wavevectors": 4, "frequency_cm-1": 106, "speed_km_per_s": 8.8, "lifetime_ps": 26, "percent_of_heat": 1.6}], "heat_capacity_weighted_anharmonic_linewidth_percent_of_frequency": 0.63, "cubic_forces_at_classical_thermal_displacements_percent_of_harmonic": 19, "four_phonon_percent_of_heat_carrying_phonons_scattering": 10, "tunnelling_percent_of_conductivity": 1}, "ground_state": {"method": "r²SCAN", "program": "dft", "energy_above_hull_meV_per_atom": 0, "magnetic_order": "none"}, "notes_on_the_results": {"notes": ["The direction of the lowest principal value lies 6° from the normal to a and b.", "The conductivity would be 12% higher without four-phonon scattering, and unchanged in the relaxation-time approximation.", "Our own correction for the longest sound waves, which phono3py's mesh samples poorly, gives 13% of the conductivity.", "A separate calculation of its harmonic spectrum, by frozen waves, found no imaginary mode at its own wavevectors.", "The remaining notes are on the crystal's structure and ground state.", "At its size, the gap in r²SCAN is typically 20 to 40% too narrow, by our tests, and can be under half the real one."]}, "run_times": {"this_property": ["Drawing of randomly displaced supercells: 3 s on 4 vCPUs (AMD EPYC).", "r²SCAN single point, 74 runs: from 7 s (72 atoms, 6 k-points) to 73 s (120 atoms, 12 k-points) on 16 vCPUs, summing to 27 min.", "r²SCAN DFPT permittivity and Born charges with their ground state (24 atoms, 60 k-points, 160-point k-mesh for the field's response in a reduced basis): 4.5 min on 16 vCPUs (Intel Xeon).", "phono3py and FourPhonon, phonon Boltzmann transport with three-phonon scattering and randomly sampled four-phonon processes, after a fit of force constants to given forces (24 atoms, 250 three-phonon q-points): 5.2 min on 16 vCPUs (AMD EPYC).", "Together these used 9.8 vCPU-hours."]}}